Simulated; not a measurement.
{"series": "recombinative desorption, as the cover of the other sites changes (reaction: H* + Br* → HBr(g); crystal: Ge; face: (001)-2×1; at the two atoms of one dimer (Ge–H and Sn–Br))", "what_changes": "the cover of the other sites", "about": "These values are gathered from the members' own records, and the series may have further members that aren't given here. A pair of members is compared in the methods that have both. The methods disagree on it if two put it in opposite orders, each by more than any stated margin, and it's otherwise too close to tell if one is within that margin. Signs are counted likewise. A percentage is null where the mean size is within the margin. Agreement between methods doesn't show that they're right.", "quantities": [{"quantity": "the largest rise on the whole way from the reactants to the products, any desorption included, in eV", "methods_and_checks": [{"for": ["H"], "about": "Plane-wave PAW DFT on slabs in the DFT code, with no zero-point terms. A learned potential proposed the structures, r²SCAN+rVV10 converged them, and any other method is a single point on those. This sort of step missed our check against measurements. Against 6 measured barriers to the desorption of H₂ from Si, Ge and diamond, and of HCl and HBr from Ge, with zero-point terms added and the lowest of our mechanisms for each, r²SCAN+rVV10 was off by 0.33 eV on average (15% of their mean size), and too high in 4. On the same structures the error was 0.34 eV (15%) in HSE06-D3(BJ), 0.43 eV (19%) in rev-vdW-DF2, 0.49 eV (21%) in RPBE. Of 8 differences over 0.3 eV between those cases, r²SCAN+rVV10 had the right sign in 8, and was off by 0.63 eV (39%) on average. Most of the references rest on desorption peaks with an assumed prefactor, and are uncertain by about 15%. The largest misses, on diamond, are each for one mechanism. RPBE has no dispersion term, so can put a state that dispersion binds, as it does a large adsorbed molecule, far too high. The methods' agreement is therefore also counted without it. A value “on a cluster” is a hybrid's on the slab, corrected to the named method on a cluster that is cut from it, and so isn't independent of that hybrid's."}, {"for": ["none"], "about": "Plane-wave PAW DFT on slabs in the DFT code, with no zero-point terms. A learned potential proposed the structures, r²SCAN+rVV10 converged them, and any other method is a single point on those. This sort of step missed our check against measurements. Against 6 measured barriers to the desorption of H₂ from Si, Ge and diamond, and of HCl and HBr from Ge, with zero-point terms added and the lowest of our mechanisms for each, r²SCAN+rVV10 was off by 0.33 eV on average (15% of their mean size), and too high in 4. On the same structures the error was 0.34 eV (15%) in HSE06-D3(BJ), 0.43 eV (19%) in rev-vdW-DF2, 0.49 eV (21%) in RPBE. Of 8 differences over 0.3 eV between those cases, r²SCAN+rVV10 had the right sign in 8, and was off by 0.63 eV (39%) on average. Most of the references rest on desorption peaks with an assumed prefactor, and are uncertain by about 15%. The largest misses, on diamond, are each for one mechanism. RPBE has no dispersion term, so can put a state that dispersion binds, as it does a large adsorbed molecule, far too high. The methods' agreement is therefore also counted without it."}], "members": [{"member": "H", "note": "No saddle was found.", "r²SCAN+rVV10": 2.17, "HSE06-D3(BJ)": 2.17, "rev-vdW-DF2": 1.74, "RPBE": 1.47, "ωB97M-V on a cluster": 2.24}, {"member": "none", "note": "Its own record lists a doubt.", "r²SCAN+rVV10": 2.0, "HSE06-D3(BJ)": 1.98, "rev-vdW-DF2": 1.64, "RPBE": 1.62}], "agreement": {"margin": 0.03, "all methods but RPBE and ωB97M-V on a cluster": {"on_each_member's_sign": {"agree": 2, "disagree": 0}, "on_each_pair's_order": {"agree": 1, "disagree": 0}}, "all methods": {"on_each_member's_sign": {"agree": 2, "disagree": 0}, "on_each_pair's_order": {"agree": 0, "disagree": 1}}, "HSE06-D3(BJ) against r²SCAN+rVV10": {"on_each_member's_sign": {"agree": 2, "disagree": 0}, "on_each_pair's_order": {"agree": 1, "disagree": 0}, "mean_difference": -0.01, "mean_absolute_difference_as_percent_of_the_mean_size": 0.5, "mean_absolute_difference_in_changes_between_members_as_percent_of_their_mean_size": 11.8}, "rev-vdW-DF2 against r²SCAN+rVV10": {"on_each_member's_sign": {"agree": 2, "disagree": 0}, "on_each_pair's_order": {"agree": 1, "disagree": 0}, "mean_difference": -0.395, "mean_absolute_difference_as_percent_of_the_mean_size": 18.9, "mean_absolute_difference_in_changes_between_members_as_percent_of_their_mean_size": 41.2}, "RPBE against r²SCAN+rVV10": {"on_each_member's_sign": {"agree": 2, "disagree": 0}, "on_each_pair's_order": {"agree": 0, "disagree": 1}, "mean_difference": -0.54, "mean_absolute_difference_as_percent_of_the_mean_size": 25.9, "mean_absolute_difference_in_changes_between_members_as_percent_of_their_mean_size": 188.2}}}, {"quantity": "the reaction energy, in eV", "methods_and_checks": [{"for": ["H"], "about": "Plane-wave PAW DFT on slabs in the DFT code, with no zero-point terms. A learned potential proposed the structures, r²SCAN+rVV10 converged them, and any other method is a single point on those. This sort of step missed our check against measurements. Against 6 measured barriers to the desorption of H₂ from Si, Ge and diamond, and of HCl and HBr from Ge, with zero-point terms added and the lowest of our mechanisms for each, r²SCAN+rVV10 was off by 0.33 eV on average (15% of their mean size), and too high in 4. On the same structures the error was 0.34 eV (15%) in HSE06-D3(BJ), 0.43 eV (19%) in rev-vdW-DF2, 0.49 eV (21%) in RPBE. Of 8 differences over 0.3 eV between those cases, r²SCAN+rVV10 had the right sign in 8, and was off by 0.63 eV (39%) on average. Most of the references rest on desorption peaks with an assumed prefactor, and are uncertain by about 15%. The largest misses, on diamond, are each for one mechanism. RPBE has no dispersion term, so can put a state that dispersion binds, as it does a large adsorbed molecule, far too high. The methods' agreement is therefore also counted without it. A value “on a cluster” is a hybrid's on the slab, corrected to the named method on a cluster that is cut from it, and so isn't independent of that hybrid's."}, {"for": ["none"], "about": "Plane-wave PAW DFT on slabs in the DFT code, with no zero-point terms. A learned potential proposed the structures, r²SCAN+rVV10 converged them, and any other method is a single point on those. This sort of step missed our check against measurements. Against 6 measured barriers to the desorption of H₂ from Si, Ge and diamond, and of HCl and HBr from Ge, with zero-point terms added and the lowest of our mechanisms for each, r²SCAN+rVV10 was off by 0.33 eV on average (15% of their mean size), and too high in 4. On the same structures the error was 0.34 eV (15%) in HSE06-D3(BJ), 0.43 eV (19%) in rev-vdW-DF2, 0.49 eV (21%) in RPBE. Of 8 differences over 0.3 eV between those cases, r²SCAN+rVV10 had the right sign in 8, and was off by 0.63 eV (39%) on average. Most of the references rest on desorption peaks with an assumed prefactor, and are uncertain by about 15%. The largest misses, on diamond, are each for one mechanism. RPBE has no dispersion term, so can put a state that dispersion binds, as it does a large adsorbed molecule, far too high. The methods' agreement is therefore also counted without it."}], "members": [{"member": "H", "r²SCAN+rVV10": 2.17, "HSE06-D3(BJ)": 2.17, "rev-vdW-DF2": 1.74, "RPBE": 1.47, "ωB97M-V on a cluster": 2.24}, {"member": "none", "note": "Its own record lists a doubt.", "r²SCAN+rVV10": 2.0, "HSE06-D3(BJ)": 1.98, "rev-vdW-DF2": 1.6, "RPBE": 1.33}], "agreement": {"margin": 0.03, "all methods but RPBE and ωB97M-V on a cluster": {"on_each_member's_sign": {"agree": 2, "disagree": 0}, "on_each_pair's_order": {"agree": 1, "disagree": 0}}, "all methods": {"on_each_member's_sign": {"agree": 2, "disagree": 0}, "on_each_pair's_order": {"agree": 1, "disagree": 0}}, "HSE06-D3(BJ) against r²SCAN+rVV10": {"on_each_member's_sign": {"agree": 2, "disagree": 0}, "on_each_pair's_order": {"agree": 1, "disagree": 0}, "mean_difference": -0.01, "mean_absolute_difference_as_percent_of_the_mean_size": 0.5, "mean_absolute_difference_in_changes_between_members_as_percent_of_their_mean_size": 11.8}, "rev-vdW-DF2 against r²SCAN+rVV10": {"on_each_member's_sign": {"agree": 2, "disagree": 0}, "on_each_pair's_order": {"agree": 1, "disagree": 0}, "mean_difference": -0.415, "mean_absolute_difference_as_percent_of_the_mean_size": 19.9, "mean_absolute_difference_in_changes_between_members_as_percent_of_their_mean_size": 17.6}, "RPBE against r²SCAN+rVV10": {"on_each_member's_sign": {"agree": 2, "disagree": 0}, "on_each_pair's_order": {"agree": 1, "disagree": 0}, "mean_difference": -0.685, "mean_absolute_difference_as_percent_of_the_mean_size": 32.9, "mean_absolute_difference_in_changes_between_members_as_percent_of_their_mean_size": 17.6}}}]}